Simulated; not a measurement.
{"formula": "Ag2CdSiS4", "space_group": "Pmn2_1", "property": "point defect", "of": {"defect": "S vacancy", "site": ["S", "2a", 0, 0.3945, 0.8677]}, "method": {"name": "HSE06 supercell at one k-point, with the atoms held where r²SCAN left them after a search in PBEsol, and corrected for its size", "program": "VASP 6.6.1, with our DFT code for the band gap and the permittivities, and pydefect 0.10.1 for the correction", "known_error": "Seven anion vacancies' levels were 0.5 eV from measured ones on average."}, "notes": ["Only the nearest neighbours are listed, so longer bonds may be left out.", "The remaining notes are on the crystal's structure and ground state.", "r²SCAN puts Cu's and Ag's filled d levels too high, so such a compound's gap is typically 0.6 to 1.1 eV too narrow, and can close."], "structure": {"cell": {"a": 7.649, "b": 7.043, "c": 6.607}, "sites": [["Ag", "4b", 0.2397, 0.1732, 0], ["Cd", "2a", 0, 0.3631, 0.4813], ["Si", "2a", 0, 0.6766, 0.9833], ["S", "2a", 0, 0.3945, 0.8677], ["S", "2a", 0, 0.6814, 0.3056], ["S", "4b", 0.2263, 0.828, 0.8799]], "relaxed_in": "r²SCAN", "starting_structure": "a calculated one from the Materials Cloud three-dimensional crystals database, as copied in the data set Massive Atomic Diversity"}, "values": {"host_band_gap_eV": 2.2, "stable_charges": [2, 0, -1], "transition_levels": [{"charges": "+2/0", "above_valence_band_eV": 0.66, "below_conduction_band_eV": 1.54}, {"charges": "0/-1", "above_valence_band_eV": 1.84, "below_conduction_band_eV": 0.36}]}, "ground_state": {"method": "r²SCAN", "program": "our DFT code", "energy_above_hull_meV_per_atom": 0, "magnetic_order": "none"}, "notes_on_the_results": {"notes": ["Charges from +2 to −2 were calculated, in a supercell of 48 atoms whose images lie 9.7 Å apart. There, at one mean-value k-point, away from Γ, VASP relaxed 16 defect structures with PBEsol, and then, with r²SCAN, the best at each charge that the defect held. A relaxation stops, often at its first step in the second functional, once it is predicted to gain under 4 meV more in the first or 8 meV in the second, and that gain is counted. One that runs out of steps may have up to 50 meV left. The size correction (after Kumagai and Oba) uses a static permittivity of 8.1 to 9.3 by axis. Of three sites it is on the one that is lowest at a charge of +2, by 0.04 and 0.21 eV in PBEsol. Its other charges were started only there, and on another site its levels may differ.", "VASP then ran HSE06 on five of the defect's structures and on the perfect cell, with the atoms held. Those are the states that were stable in r²SCAN or might become so, and the hybrid hasn't tested any other charge. The valence-band top is the perfect cell's highest level, moved by r²SCAN's step from its k-point to the true top, and the gap of 2.2 eV is HSE06's by our DFT code.", "As the Fermi level rises through the gap, the defect's charge goes from +2 to 0, then −1. (+2/0) lies 0.66 eV above the valence-band top and 1.54 eV below the conduction-band bottom. It takes more than one electron at once (negative U), and there the charge +1 lies 0.49 eV higher. (0/−1) lies 1.84 eV above the valence-band top and 0.36 eV below the conduction-band bottom.", "Counting from the valence-band top, the study from r²SCAN's energies, in the same gap, has (+2/0) at 0.52 eV; (0/−1) at 1.82 eV; (−1/−2) at 2.12 eV.", "At a charge of +2, its nearest Si (at first 2.13 Å away) moves about 0.8 Å outwards, its 2 nearest Ag (at first 2.56 Å away) move about 0.75 Å outwards, and its nearest Cd (at first 2.56 Å away) moves about 0.8 Å outwards. At a charge of 0, one Ag atom nearby moves 1.6 Å towards the site, and then has 1 S at 2.48 Å, 1 Si at 2.60 Å, 1 Ag at 2.66 Å and 1 Cd at 3.00 Å, while one other Ag atom moves 1.6 Å towards the site. At a charge of −1, with one unpaired electron and 62% of the atoms' spin on one Cd, one Si and two Ag, one Ag atom nearby moves 1.4 Å towards the site, and then has 1 S at 2.50 Å, 1 Ag at 2.62 Å, 1 Si at 2.63 Å and 1 Cd at 2.86 Å, while one other Ag atom moves 1.3 Å towards the site."]}, "run_times": {"this_property": ["Our DFT code, r²SCAN single point (16 atoms, 36 k-points): 16 s on 4 vCPUs (AMD EPYC).", "Our DFT code, HSE06 single point (16 atoms, 36 k-points): 73 s on 16 vCPUs (AMD EPYC).", "Our DFT code, r²SCAN single point with band energies (16 atoms, 54 k-points, bands at 4 k-points): 20 s on 4 vCPUs (AMD EPYC).", "Our DFT code, r²SCAN DFPT Γ-point phonons, permittivity and Born charges with their ground state (16 atoms, 48 k-points, further k-points of its own for the field's response): 98 s on 16 vCPUs (AMD EPYC).", "pydefect, finite-size charge corrections, 21 runs: 2 to 4 s each on 4 vCPUs, summing to 47 s.", "Its runs, timed or not, include those on the perfect crystal, and the semilocal search for the defect's structures."]}}